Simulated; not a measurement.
{"formula": "Si3N4", "crystal": "β-Si3N4", "space_group": "P6_3/m", "property": "how much a point defect lowers the lattice thermal conductivity", "of": {"defect": "C on N's site", "site": "2c (0.3333, 0.6667, 0.25)", "charge": 0, "unpaired_electrons": 1, "guest's_distance_from_that_site_in_r²SCAN_Å": 0.0, "masses_amu": {"C": 12.0, "N": 14.0}, "1e20_per_cm3_as_percent_of_the_atoms": 0.1}, "series": ["Defects on N's site in β-Si3N4, at a charge of 0, as scatterers of heat", "C on N's site in β-Si3N4, at each charge, as a scatterer of heat", "C on N's site in different crystals, at a charge of 0, as a scatterer of heat"], "method": {"programs": "VASP 6.6.1 for the forces, phono3py 4.13 for three-phonon scattering and the Boltzmann equation, FourPhonon 1.3 for four-phonon scattering, and our own scripts for the sum over the three lowest branches, isotope scattering (by Tamura's formula), relaxations, force constants and T-matrix", "steps": ["The defect's spin and starting structure were taken from a separate search of ours in VASP, among several structures. By that search's energies in r²SCAN, set against HSE06's band edges, this is its stable charge for Fermi levels from 0.95 to 2.64 eV above the valence-band top, in a gap of 5.77 eV.", "It was relaxed in r²SCAN in supercells of 84 and 210 sites, and from r²SCAN's structure in HSE06 and in PBEsol in 84, each at that method's own lattice constants, with its spin held. Its distances and stretching constants are given for the large supercell in r²SCAN, and for the small one in the other two. ", "In each of those, force constants were calculated for the guest and its first neighbours, and for any far-moved or spin-bearing atoms and their neighbours, by moves of ±0.02 Å, with symmetry used for equivalent atoms. In r²SCAN's small supercell that was done for the nearest 21 atoms, out to about the second neighbours, and every method takes the outer ones' part from there. HSE06 and PBEsol take the change from the small supercell to the large one from r²SCAN. Further out, to about 9 Å, the change in the force constants comes from the defect's strain and the pure crystal's third-order constants.", "Each phonon's rate of scattering is the T-matrix's, which holds to all orders for one defect in an endless crystal (after Mingo and others, 2010). It's averaged over the defect's orientations, multiplied by the concentration, and added to the phonon's other rates. A rate that is given for a frequency is a weighted mean over the phonons within about 12% of it, each scaled to it as the fourth power (or within about 20% and as the square, for the pure crystal's). So near a sharp resonance it can be far from the rate at that very frequency. Mass and bonds interfere, so their separate parts don't add up to the whole. A resonance here is a frequency at which one scattering channel's phase shift rises through an odd multiple of π/2, where that channel scatters as strongly as it can. It may be sharp or very broad, and is counted only if the shift goes on by at least 0.1π before it falls back. The shifts are found with the crystal's spectrum smoothed over about 0.2% of its highest frequency, so a resonance that needs a sharper feature of that spectrum, such as a flat band's edge, isn't counted. In 200 tests on coarser grids of frequencies and wavevectors, 96% gave the same result within 3%. In the others the lowest resonance moved by up to 60%, or was found on only one grid.", "The pure crystal was relaxed in each method, at 0 K and with no thermal expansion. HSE06's was relaxed in r²SCAN with the hybrid's change in the forces and stress added, as found in a supercell of 84 atoms.", "Its harmonic force constants come from moving each atom by ±0.02 Å, in r²SCAN in a supercell of 210 atoms. HSE06's and PBEsol's are those, plus the method's own difference from r²SCAN in 84 atoms. Each supercell has one k-point, away from Γ, and a cutoff of 420 eV. The dipoles' long-range part has VASP's Born charges in PBEsol, and the electronic permittivity in r²SCAN from our DFT code. It's multiplied by 1.01 in HSE06 and 0.93 in PBEsol, as fitted to their distant force constants.", "Its third- and fourth-order constants were fitted to the forces in small, randomly shaken supercells, in r²SCAN and in PBEsol. HSE06 has no fit of its own. It takes r²SCAN's, with the third order multiplied by 1.01, the ratio of the two methods' cubic forces in one shaken supercell.", "The conductivity is the lattice's alone, with three-phonon, four-phonon and natural isotope scattering, and is a mean over directions unless one is named. Relaxation times were summed over a mesh of 1,701 wavevectors, except in the three lowest branches, which our own script summed over 6,000 distinct ones that crowd towards Γ. There the three- and four-phonon rates are interpolated, with the three-phonon ones near Γ calculated on meshes two and four times as fine. For longer waves than were calculated, both are taken to fall as the square of the frequency. What the full solution of the Boltzmann equation adds to the relaxation times' result was taken from a mesh of 275 wavevectors, and the tunnelling between branches was added."], "known_error": "This method missed our pass mark against measurements at 300 K. For 11 impurities that give few free carriers, r²SCAN's added thermal resistivity is typically off by a factor of 1.6, either way, where the mark was 1.5. The worst three are off by 2.5 to 3, and the conductivity itself typically by 22%. Of 21 pairs of their samples that differ clearly, 15 are in the right order. A twelfth impurity gave no result. The change in the force constants is cut off beyond the nearest atoms, in every method alike. Against r²SCAN's own forces for a frozen sound wave, on ten dopants, that put the bonds' part of the scattering off by about 10% in the middle of the acoustic band, and by a typical factor of 1.5 (2.7 at worst) at the lowest frequencies tested, either way. Against published calculations of 12 defects, r²SCAN's added resistivity is within 40% for nine. For three shallow dopants it's about two to four times smaller than theirs, which we haven't explained."}, "results": {"r²SCAN": {"mean_conductivity_at_300_K_W_per_m_K": {"pure": 208, "1e17 per cm³": 208, "1e18 per cm³": 208, "1e19 per cm³": 205, "1e20 per cm³": 183, "1e21 per cm³": 113}, "defects_per_cm3_that_lower_it_by": {"a tenth": 7.9e+19, "half": "over 1e21"}, "with_1e20_defects_per_cm3": {"fall_at_300_K_percent": 12, "added_thermal_resistivity_at_300_K_m_K_per_kW": 0.66, "conductivity_at_300_K_with_part_of_the_scattering_W_per_m_K": {"the change of mass alone": 207, "the change of the bonds alone": 180}, "other_conductivities_W_per_m_K": {"across c, at 300 K": {"pure": 143, "with_defects": 130}, "along c, at 300 K": {"pure": 337, "with_defects": 290}, "at 200 K": {"pure": 395, "with_defects": 316}, "at 400 K": {"pure": 137, "with_defects": 126}, "at 600 K": {"pure": 80.8, "with_defects": 76.8}, "with boundaries that limit free paths to 20 nm, at 300 K": {"pure": 25.1, "with_defects": 23.6}, "with boundaries that limit free paths to 100 nm, at 300 K": {"pure": 66.8, "with_defects": 59.5}, "with boundaries that limit free paths to 1000 nm, at 300 K": {"pure": 143, "with_defects": 123}}, "below_which_half_of_the_heat_is_carried_by_relaxation_times_at_300_K": {"frequency_THz": {"pure": 5.0}, "free_path_nm": {"pure": 260}}, "mean_scattering_rates_of_phonons_at_300_K_per_ns": {"2 THz": {"by_the_defects": 0.093, "by_their_mass_alone": 0.00063, "by_their_bonds_alone": 0.095, "in_the_pure_crystal": 5.8}, "3 THz": {"by_the_defects": 0.97, "by_their_mass_alone": 0.0043, "by_their_bonds_alone": 1.0, "in_the_pure_crystal": 13}, "4 THz": {"by_the_defects": 1.5, "by_their_mass_alone": 0.0088, "by_their_bonds_alone": 1.6, "in_the_pure_crystal": 17}, "6 THz": {"by_the_defects": 20, "by_their_mass_alone": 0.064, "by_their_bonds_alone": 23, "in_the_pure_crystal": 37}, "8 THz": {"by_the_defects": 23, "by_their_mass_alone": 0.34, "by_their_bonds_alone": 29, "in_the_pure_crystal": 52}, "12 THz": {"by_the_defects": 16, "by_their_mass_alone": 2.8, "by_their_bonds_alone": 17, "in_the_pure_crystal": 86}}}, "lowest_resonance": "none up to 14 THz, below which over 90% of the pure crystal's heat is carried", "the_guest's_neighbours": [{"to": "3 Si", "distance_Å": 1.81, "stretching_constant_eV_per_Å2": 17.0}], "N's_neighbours_in_the_pure_crystal": [{"to": "3 Si", "distance_Å": 1.73, "stretching_constant_eV_per_Å2": 16.2}], "principal_stiffnesses_against_moving_that_atom_alone_eV_per_Å2": {"C": [8.4, 36.6, 36.6], "N in the pure crystal": [10.6, 39.2, 39.2]}}, "HSE06": {"mean_conductivity_at_300_K_W_per_m_K": {"pure": 207, "1e17 per cm³": 207, "1e18 per cm³": 207, "1e19 per cm³": 204, "1e20 per cm³": 181, "1e21 per cm³": 110}, "defects_per_cm3_that_lower_it_by": {"a tenth": 7.3e+19, "half": "over 1e21"}, "with_1e20_defects_per_cm3": {"fall_at_300_K_percent": 13, "added_thermal_resistivity_at_300_K_m_K_per_kW": 0.71, "conductivity_at_300_K_with_part_of_the_scattering_W_per_m_K": {"the change of mass alone": 206, "the change of the bonds alone": 178}, "other_conductivities_W_per_m_K": {"across c, at 300 K": {"pure": 143, "with_defects": 129}, "along c, at 300 K": {"pure": 336, "with_defects": 285}, "at 200 K": {"pure": 391, "with_defects": 308}, "at 400 K": {"pure": 137, "with_defects": 125}, "at 600 K": {"pure": 81.0, "with_defects": 76.7}, "with boundaries that limit free paths to 20 nm, at 300 K": {"pure": 25.3, "with_defects": 23.8}, "with boundaries that limit free paths to 100 nm, at 300 K": {"pure": 67.2, "with_defects": 59.5}, "with boundaries that limit free paths to 1000 nm, at 300 K": {"pure": 143, "with_defects": 122}}, "below_which_half_of_the_heat_is_carried_by_relaxation_times_at_300_K": {"frequency_THz": {"pure": 5.0}, "free_path_nm": {"pure": 260}}, "mean_scattering_rates_of_phonons_at_300_K_per_ns": {"2 THz": {"by_the_defects": 0.099, "by_their_mass_alone": 0.00063, "by_their_bonds_alone": 0.1, "in_the_pure_crystal": 6.0}, "3 THz": {"by_the_defects": 1.1, "by_their_mass_alone": 0.0043, "by_their_bonds_alone": 1.1, "in_the_pure_crystal": 13}, "4 THz": {"by_the_defects": 1.7, "by_their_mass_alone": 0.0088, "by_their_bonds_alone": 1.8, "in_the_pure_crystal": 17}, "6 THz": {"by_the_defects": 21, "by_their_mass_alone": 0.065, "by_their_bonds_alone": 23, "in_the_pure_crystal": 37}, "8 THz": {"by_the_defects": 25, "by_their_mass_alone": 0.35, "by_their_bonds_alone": 32, "in_the_pure_crystal": 53}, "12 THz": {"by_the_defects": 17, "by_their_mass_alone": 2.9, "by_their_bonds_alone": 19, "in_the_pure_crystal": 86}}}, "lowest_resonance": "none up to 14 THz, below which over 90% of the pure crystal's heat is carried", "the_guest's_neighbours": [{"to": "3 Si", "distance_Å": 1.81, "stretching_constant_eV_per_Å2": 17.1}], "N's_neighbours_in_the_pure_crystal": [{"to": "3 Si", "distance_Å": 1.73, "stretching_constant_eV_per_Å2": 16.6}], "principal_stiffnesses_against_moving_that_atom_alone_eV_per_Å2": {"C": [8.1, 36.9, 37.0], "N in the pure crystal": [10.7, 40.0, 40.0]}}, "PBEsol": {"mean_conductivity_at_300_K_W_per_m_K": {"pure": 165, "1e17 per cm³": 165, "1e18 per cm³": 164, "1e19 per cm³": 162, "1e20 per cm³": 143, "1e21 per cm³": 88.0}, "defects_per_cm3_that_lower_it_by": {"a tenth": 7e+19, "half": "over 1e21"}, "with_1e20_defects_per_cm3": {"fall_at_300_K_percent": 13, "added_thermal_resistivity_at_300_K_m_K_per_kW": 0.92, "conductivity_at_300_K_with_part_of_the_scattering_W_per_m_K": {"the change of mass alone": 164, "the change of the bonds alone": 140}, "other_conductivities_W_per_m_K": {"across c, at 300 K": {"pure": 113, "with_defects": 102}, "along c, at 300 K": {"pure": 267, "with_defects": 226}, "at 200 K": {"pure": 306, "with_defects": 240}, "at 400 K": {"pure": 110, "with_defects": 99.9}, "at 600 K": {"pure": 65.5, "with_defects": 61.8}, "with boundaries that limit free paths to 20 nm, at 300 K": {"pure": 23.3, "with_defects": 21.7}, "with boundaries that limit free paths to 100 nm, at 300 K": {"pure": 59.0, "with_defects": 51.7}, "with boundaries that limit free paths to 1000 nm, at 300 K": {"pure": 118, "with_defects": 101}}, "below_which_half_of_the_heat_is_carried_by_relaxation_times_at_300_K": {"frequency_THz": {"pure": 4.9}, "free_path_nm": {"pure": 210}}, "mean_scattering_rates_of_phonons_at_300_K_per_ns": {"2 THz": {"by_the_defects": 0.12, "by_their_mass_alone": 0.00077, "by_their_bonds_alone": 0.13, "in_the_pure_crystal": 7.8}, "3 THz": {"by_the_defects": 0.97, "by_their_mass_alone": 0.0047, "by_their_bonds_alone": 1.0, "in_the_pure_crystal": 17}, "4 THz": {"by_the_defects": 1.6, "by_their_mass_alone": 0.0097, "by_their_bonds_alone": 1.7, "in_the_pure_crystal": 21}, "6 THz": {"by_the_defects": 19, "by_their_mass_alone": 0.071, "by_their_bonds_alone": 23, "in_the_pure_crystal": 45}, "8 THz": {"by_the_defects": 33, "by_their_mass_alone": 0.39, "by_their_bonds_alone": 38, "in_the_pure_crystal": 66}, "12 THz": {"by_the_defects": 23, "by_their_mass_alone": 3.9, "by_their_bonds_alone": 28, "in_the_pure_crystal": 110}}}, "lowest_resonance": "none up to 13 THz, below which over 90% of the pure crystal's heat is carried", "the_guest's_neighbours": [{"to": "3 Si", "distance_Å": 1.81, "stretching_constant_eV_per_Å2": 17.0}], "N's_neighbours_in_the_pure_crystal": [{"to": "3 Si", "distance_Å": 1.73, "stretching_constant_eV_per_Å2": 16.2}], "principal_stiffnesses_against_moving_that_atom_alone_eV_per_Å2": {"C": [6.5, 35.6, 35.6], "N in the pure crystal": [9.2, 37.8, 37.8]}}}, "agreement": "At 300 K, 1e20 of these defects per cm³ lower the mean conductivity by 12% in r²SCAN, 13% in HSE06 and 13% in PBEsol. So the methods roughly agree on the added resistivity, whose largest value is 1.40 times the smallest. Beside that of the N that it replaces, the guest's mean stiffness is 8% lower in r²SCAN, 9% lower in HSE06 and 8% lower in PBEsol. In every method the change of the bonds alone scatters more than that of mass. None of them has a resonance in the range that was searched.", "structure": {"host": {"cell_in_Å": {"r²SCAN": {"a": 7.605, "c": 2.906}, "HSE06": {"a": 7.598, "c": 2.902}, "PBEsol": {"a": 7.626, "c": 2.911}}, "sites_in_r²SCAN": [["Si", "6h", 0.1754, 0.406, 0.25], ["N", "2c", 0.3333, 0.6667, 0.25], ["N", "6h", 0.3303, 0.299, 0.25]], "starting_structure": "a measured one from the Crystallography Open Database"}, "the_guest's_place_in_r²SCAN_as_fractions_of_the_cell": [0.333, 0.667, 0.25], "nearby_atoms_in_r²SCAN_in_Å_from_the_guest_with_x_along_a_and_y_in_the_plane_of_a_and_b": [["C", 0.0, 0.0, 0.0], ["Si", -0.2, -1.8, 0.0], ["Si", -1.45, 1.07, 0.0], ["Si", 1.66, 0.72, 0.0], ["N", 0.0, 0.0, 2.84], ["N", 1.39, -2.49, 0.0], ["N", -2.85, 0.04, 0.0], ["N", 1.46, 2.44, 0.0], ["N", 0.0, 0.0, -2.85], ["N", 2.47, 0.25, 1.46], ["N", -1.02, -2.27, 1.46], ["N", -1.45, 2.01, 1.46], ["N", 2.47, 0.25, -1.46], ["N", -1.02, -2.27, -1.46], ["N", -1.45, 2.01, -1.46], ["Si", -0.21, -1.73, -2.89], ["Si", -1.39, 1.04, -2.89], ["Si", 1.6, 0.68, -2.89], ["Si", -0.21, -1.73, 2.89], ["Si", -1.39, 1.04, 2.89], ["Si", 1.6, 0.68, 2.89]]}, "notes": {"on all the methods": ["These values are for this defect alone, spread at random, with no clusters or precipitates. The higher concentrations may be far more than the crystal can dissolve.", "Scattering by the defect's spin, or by its hopping between equivalent distortions, is left out.", "Spin–orbit coupling is left out.", "In r²SCAN, the added resistivity at 1e20 per cm³ changes by 0.74% without the finest mesh of wavevectors, by relaxation times, and by 7% if the second neighbours' own force constants come from the strain alone.", "Our conductivity of pure β-Si3N4 is about twice the measured one in r²SCAN and HSE06, and 1.5 times in PBEsol. Li and others (1999) found 69 W/(m K) across c and 180 along it, in single grains of a ceramic, and Tatsumi, Togo and Tanaka (arXiv:1612.08480), who quote that, calculated nearly the same. We haven't explained the gap, though fresh force constants in PBEsol gave our own value again within 5%. So our conductivities, and the shares by which defects lower them, may be much too high.", "The pure crystal's own force constants and scattering rates were calculated once beforehand, in 600 core-hours, which the runs below leave out."]}, "run_times": ["r²SCAN relaxation in VASP (84 atoms): 487 s on 16 vCPUs (Intel Xeon).", "r²SCAN force constants in VASP, 2 runs (84 atoms): 1,427 to 1,492 s each on 16 vCPUs (AMD EPYC).", "the change in the force constants, and the supercell's stability, 4 runs: 1 to 3 s each on 4 vCPUs (AMD EPYC, Intel Xeon).", "r²SCAN relaxation in VASP (210 atoms): 1,507 s on 32 vCPUs (AMD EPYC).", "r²SCAN force constants in VASP, 2 runs (210 atoms): 1,742 to 1,890 s each on 32 vCPUs (Intel Xeon).", "the T-matrix, and the Boltzmann equation in phono3py, 3 runs: 159 to 172 s each on 16 vCPUs (Intel Xeon).", "the scattering's phase shifts, for any resonances, 3 runs: 50 to 79 s each on 16 vCPUs (AMD EPYC).", "HSE06 relaxation in VASP (84 atoms): 333 s on 32 vCPUs (AMD EPYC).", "HSE06 single point, with the orbitals' phases, in VASP (84 atoms): 249 s on 32 vCPUs (Intel Xeon).", "HSE06 force constants in VASP (84 atoms): 1,683 s on 32 vCPUs (AMD EPYC).", "PBEsol relaxation in VASP (84 atoms): 250 s on 16 vCPUs (AMD EPYC).", "PBEsol force constants in VASP (84 atoms): 761 s on 16 vCPUs (Intel Xeon)."]}